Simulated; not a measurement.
{"formula": "Ag2HgGeTe2S2", "space_group": "Fmm2", "property": "Seebeck coefficient against doping and temperature", "of": {"carriers": "holes"}, "method": {"name": "Boltzmann equation at a constant relaxation time, on r²SCAN's bands with spin–orbit coupling and without rVV10", "program": "The DFT code and BoltzTraP2 26.3.1", "known_error": "In our tests on six undoped semimetals at 300 K, it had the wrong sign in four, and missed the measured coefficients by 9 to 177 μV/K. In later tests with the DFT code on ScAs and WSi₂, whose bands overlap by over 1 eV, it had the right signs, and missed their small coefficients by up to 7 μV/K. In our tests on 18 doped crystals with gaps under 1 eV in r²SCAN, it missed 76 measured coefficients by 24 μV/K in the median, and nine in ten by under 100."}, "notes": ["BoltzTraP2 interpolated the bands from 347 k-points that symmetry leaves distinct, and misses further points near the edges by about 2 meV.", "Each mass is that of one parabolic band with as many holes and the same conductivity or Seebeck coefficient. Those are of the holes alone, and count the undoped crystal's own among them.", "While one sign of carrier conducts, the coefficient depends on how the relaxation time changes with energy, and not on its length. The second set of values has scattering in proportion to the density of states, which in doped crystals missed measurements by more, nearly always falling short, and sometimes had the wrong sign. Among undoped semimetals it had the measured sign in CoSi, NbP, NbAs, TaAs and ScAs, but on r²SCAN's bands not in Fe₂VAl.", "The highest power factor is sought among the dopings of 10¹⁷ to 10²¹ per cm³ that give the coefficient the carriers' own sign, and leave the Fermi level within 0.5 eV of the overlap.", "Doping only moves the Fermi level in the static crystal's bands, which is crude at 10²¹ per cm³. Phonon drag and polarons are left out, and whether the crystal can be so doped or so heated isn't calculated.", "The remaining notes are on the crystal's structure and ground state.", "r²SCAN+rVV10 puts Cu's and Ag's filled d levels too high, so such a compound's gap is typically 0.6 to 1.1 eV too narrow, and can close."], "caution": "Some of these results are doubtful; see the notes after them.", "structure": {"cell": {"a": 8.329, "b": 8.748, "c": 11.895}, "sites": [["Ag", "8b", 0.25, 0.25, 0], ["Hg", "4a", 0, 0, 0.2274], ["Ge", "4a", 0, 0, 0.7073], ["Te", "8c", 0, 0.2281, 0.8454], ["S", "8d", 0.2225, 0, 0.6]], "relaxed_in": "r²SCAN+rVV10", "starting_structure": "a calculated one from the Open Quantum Materials Database"}, "values": {"net_doping_per_cm3": [1e+18, 1e+19, 1e+20, 1e+21], "seebeck_coefficient_microvolt_per_K": {"300 K": [-13, 131, 162, 57], "600 K": [-34, 22, 214, 95], "900 K": [-45, -24, 148, 120]}, "seebeck_coefficient_with_scattering_by_density_of_states_microvolt_per_K": {"300 K": [-59, -98, -55, 52], "600 K": [-37, -50, -101, 54], "900 K": [-34, -38, -69, 20]}, "seebeck_coefficient_by_axis_microvolt_per_K": {"a": {"300 K": [94, 222, 171, 59], "600 K": [94, 165, 248, 97], "900 K": [81, 110, 233, 122]}, "b": {"300 K": [-80, 2, 118, 31], "600 K": [-129, -115, 73, 60], "900 K": [-158, -155, -75, 83]}, "c": {"300 K": [-112, -73, 119, 74], "600 K": [-139, -135, 38, 110], "900 K": [-151, -150, -86, 130]}}, "conductivity_over_relaxation_time_1e18_per_ohm_m_s": {"300 K": [0.72, 0.8, 4.2, 36], "600 K": [2.2, 2.1, 4.3, 34], "900 K": [4.8, 4.7, 5.4, 32]}, "conductivity_over_relaxation_time_by_axis_1e18_per_ohm_m_s": {"a": {"300 K": [0.93, 1.5, 10, 96], "600 K": [2.9, 3.2, 11, 91], "900 K": [6.7, 6.9, 12, 86]}, "b": {"300 K": [0.77, 0.6, 1.6, 7.1], "600 K": [2.3, 1.9, 1.6, 6.4], "900 K": [4.8, 4.4, 2.8, 5.9]}, "c": {"300 K": [0.47, 0.29, 0.5, 3.6], "600 K": [1.5, 1.2, 0.73, 3.7], "900 K": [2.9, 2.6, 1.6, 3.8]}}, "undoped_seebeck_coefficient_microvolt_per_K": {"300 K": -31, "600 K": -40, "900 K": -48}, "undoped_seebeck_coefficient_with_scattering_by_density_of_states_microvolt_per_K": {"300 K": -53, "600 K": -36, "900 K": -33}, "undoped_seebeck_coefficient_by_axis_microvolt_per_K": {"a": {"300 K": 64, "600 K": 85, "900 K": 77}, "b": {"300 K": -85, "600 K": -131, "900 K": -158}, "c": {"300 K": -112, "600 K": -139, "900 K": -151}}, "undoped_conductivity_over_relaxation_time_1e18_per_ohm_m_s": {"300 K": 0.75, "600 K": 2.2, "900 K": 4.8}, "undoped_conductivity_over_relaxation_time_by_axis_1e18_per_ohm_m_s": {"a": {"300 K": 0.91, "600 K": 2.9, "900 K": 6.7}, "b": {"300 K": 0.84, "600 K": 2.4, "900 K": 4.9}, "c": {"300 K": 0.51, "600 K": 1.5, "900 K": 2.9}}, "undoped_carriers_of_each_sign_per_cm3": {"300 K": 2.7e+18, "600 K": 1.2e+19, "900 K": 3.3e+19}, "fermi_level_below_the_valence_band_top_eV": {"300 K": [-0.05, -0.01, 0.06, 0.21], "600 K": [-0.1, -0.08, 0.02, 0.2], "900 K": [-0.14, -0.13, -0.04, 0.19]}, "conductivity_mass_in_electron_masses": {"300 K": [0.62, 0.63, 0.68, 0.79], "600 K": [0.72, 0.72, 0.74, 0.83], "900 K": [0.79, 0.79, 0.8, 0.89]}, "seebeck_mass_in_electron_masses": {"300 K": [1.2, 1.2, 1.5, 1.9], "600 K": [1.7, 1.7, 1.7, 1.7], "900 K": [1.7, 1.7, 1.7, 1.5]}, "highest_power_factor_over_relaxation_time_1e10_W_per_m_K2_s": {"300 K": 17, "600 K": 37, "900 K": 49}, "doping_at_that_power_factor_per_cm3": {"300 K": 4e+20, "600 K": 5e+20, "900 K": 7e+20}, "seebeck_coefficient_at_that_power_factor_microvolt_per_K": {"300 K": 101, "600 K": 143, "900 K": 150}, "overlap_of_these_bands_eV": 0.02}, "ground_state": {"method": "r²SCAN+rVV10", "program": "dft", "energy_above_hull_meV_per_atom": 71, "magnetic_order": "none"}, "notes_on_the_results": {"notes": ["The undoped crystal's own electrons and holes change the coefficient by 10 μV/K or more up to 10¹⁹ per cm³ at 300 K, up to 10²⁰ at 600 K and up to 10²⁰ at 900 K, and the second set's often at heavier doping and lower temperature too. Those values, of which some even have their sign reversed, hang on the overlap, and on giving electrons and holes the same relaxation time. r²SCAN can close a real gap. HSE06 gives these bands a gap of 0.43 eV.", "The bands have an overlap of 0.02 eV, against an overlap of 0.05 eV without spin–orbit coupling. A narrow gap or an overlap can change much with the method, and these results with it.", "Within 0.3 eV of their top, the valence bands have maxima at a point near k = (1, 0.08, 0) (2 valleys, in one spin–orbit branch) and at a point near k = (0, 0.08, 0) (2 valleys, in one spin–orbit branch, 0.10 eV lower). Here k is in the reciprocal axes of the conventional cell. Valleys with a barrier of under 15 meV between them count as one. Where the coupling parts the spins, a valley that is named for a point may lie beside it.", "If the real crystal has a gap, even HSE06 may leave it too narrow or closed, since the structure was relaxed without one, which can move the bonds that set it.", "The undoped values hang on the overlap, and the coefficient above all on the assumption that electrons and holes have the same relaxation time.", "The values without an axis are for grains of all orientations side by side. It can conduct under 5% as well along c as it does at best, so the coefficient there is of little use, and a few carriers of the other sign can set it."]}, "run_times": {"this_property": ["r²SCAN single point, 2 runs (8 atoms): 8 s (45 k-points) and 30 s (432 k-points) on 4 vCPUs (AMD EPYC).", "r²SCAN single point with band energies, 2 runs (8 atoms, 200 k-points): 21 s (bands at 193 k-points) and 31 s (bands at 601 k-points) on 16 vCPUs (AMD EPYC).", "r²SCAN single point with band energies (8 atoms, 200 k-points, bands at 8 k-points): 18 s on 4 vCPUs (AMD EPYC).", "r²SCAN+SOC single point with band energies, 4 runs (8 atoms, 245 k-points): from 25 s (bands at 31 k-points) to 58 s (bands at 192 k-points) on 16 vCPUs (AMD EPYC), summing to 2.9 min.", "BoltzTraP2, band interpolation and Boltzmann transport (8 atoms, 10 bands, 347 irreducible k-points): 18 s on 4 vCPUs (AMD EPYC).", "BoltzTraP2, band interpolation and search for valleys (8 atoms, 10 bands, 347 irreducible k-points): 12 s on 4 vCPUs (AMD EPYC).", "Together these used 66 vCPU-minutes."]}}